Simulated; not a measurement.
{"material": "Ni₃Sn₄ with Pd on 3 of 9 Ni sites and Pb on 2 of 12 Sn sites", "family": "alloyed compounds of solder joints and wire bonds", "design": {"compound": "Ni3Sn4", "pad_additive": "Pd", "pad_percent": 30, "solder_additive": "Pb", "solder_percent": 20}, "formula": "Ni6Pd3Sn10Pb2", "started_from": "a measured structure of the plain compound (Jeitschko and Jaberg, Acta Crystallographica B 38, 598, 1982; Crystallography Open Database 2106093)", "space_group_of_that_start": "C2/m", "method": "r²SCAN, at 0 K, with the cell and atoms relaxed and without spin–orbit coupling", "check_against_measurements": {"summary": "For plain compounds the change of volume passed its check against diffraction, where differences between two missed by 1.6 percentage points (root mean square, 106 crystals), or 2.1 for those of Fe and Co (19). So did an additive's effect on it in alloys without Fe or Co, missing by 0.8 in 10 series. The heat was compared with calorimetry on 52 crystals, and on 11 additions, whose effects it missed by 3.7 kJ for each mole of atoms, against a bar of 2.5, and the energy above rivals is unchecked.", "properties": {"change of volume": {"bar": "missed, with an error in an additive's effect of 1.01 percentage points in alloys with Fe or Co, the only ones that missed, against a bar of 1 and 1.7 for predicting no change", "least_change_taken_as_resolved": "2.2 percentage points"}, "heat of reaction": {"bar": "missed, with an error in a change of 11 kJ for each mole of atoms, against a bar of 8 and 27 for predicting no change", "least_change_taken_as_resolved": "11.1 kJ/mol of atoms"}}}, "warnings": "The compound is in the lowest of the ordered structures that were tried, which isn't always the one that is known, and it may form only when hot or under pressure. Most measured compounds of Cu, Ni, Fe and Co give out more heat than is calculated, so a positive heat needn't mean that one doesn't form. The rivals are the elements and a list of binary compounds, calculated in the same way, with no solid solutions or ternary compounds. Phonons aren't tested.", "volume_change_on_forming_from_the_solid_elements_percent": -9.82, "heat_of_formation_kJ_per_mole_of_atoms": -26.87, "energy_above_its_rivals_kJ_per_mole_of_atoms": 4.52, "rivals_lowest_mixture_by_shares_of_the_atoms": {"Pb": 0.095, "NiSn": 0.571, "PdSn": 0.19, "PdSn2": 0.143}, "largest_move_of_an_atom_on_relaxing_angstrom": 0.18, "largest_strain_of_the_cells_shape_percent": 1.7, "passes_the_test_of_stability": true, "test_of_stability": "On relaxing, no atom moves by over 0.6 Å and the cell's shape strains by at most 12%. The crystal also lies at most 5 kJ for each mole of atoms above its rivals, or, if the compound without additives already lies above its own rivals, at most 5 kJ more than that.", "volume_cubic_angstrom_per_atom": 19.145, "density_g_per_cm3": 9.388, "structure_before_relaxing": {"cell_angstrom": [[6.7749, 0.0, 0.0], [1.6653, 7.2097, 0.0], [2.5531, 1.8396, 8.2575]], "symbols": ["Pd", "Ni", "Ni", "Sn", "Sn", "Pb", "Sn", "Pd", "Ni", "Ni", "Sn", "Sn", "Sn", "Sn", "Pd", "Ni", "Ni", "Sn", "Sn", "Sn", "Pb"], "fractional_positions": [[0.66667, 0.83333, 0.66667], [0.65677, 0.50633, 0.56427], [0.0099, 0.827, 0.1024], [0.29693, 0.39077, 0.76563], [0.36973, 0.94257, 0.90103], [0.63767, 0.17593, 0.46687], [0.029, 0.1574, 0.1998], [0.33333, 0.16667, 0.33333], [0.32343, 0.83967, 0.23093], [0.67657, 0.16033, 0.76907], [0.9636, 0.7241, 0.4323], [0.0364, 0.2759, 0.5677], [0.30433, 0.50927, 0.13353], [0.69567, 0.49073, 0.86647], [0.0, 0.5, 0.0], [0.9901, 0.173, 0.8976], [0.34323, 0.49367, 0.43573], [0.63027, 0.05743, 0.09897], [0.70307, 0.60923, 0.23437], [0.971, 0.8426, 0.8002], [0.36233, 0.82407, 0.53313]]}, "structure_after_relaxing": {"cell_angstrom": [[6.6977, -0.0064, 0.0638], [1.6397, 7.2858, 0.0785], [2.6005, 1.9293, 8.2784]], "symbols": ["Pd", "Ni", "Ni", "Sn", "Sn", "Pb", "Sn", "Pd", "Ni", "Ni", "Sn", "Sn", "Sn", "Sn", "Pd", "Ni", "Ni", "Sn", "Sn", "Sn", "Pb"], "fractional_positions": [[0.67677, 0.82422, 0.67364], [0.66275, 0.5011, 0.56386], [0.00352, 0.83155, 0.10754], [0.30368, 0.38217, 0.75831], [0.36828, 0.95, 0.9042], [0.65069, 0.18473, 0.46214], [0.03423, 0.14123, 0.18686], [0.32323, 0.17578, 0.32636], [0.32614, 0.83435, 0.22132], [0.67386, 0.16565, 0.77868], [0.9679, 0.71466, 0.42565], [0.0321, 0.28534, 0.57435], [0.30908, 0.5275, 0.13201], [0.69092, 0.4725, 0.86799], [-0.0, 0.5, -0.0], [0.99648, 0.16845, 0.89246], [0.33725, 0.4989, 0.43614], [0.63172, 0.05, 0.0958], [0.69632, 0.61783, 0.24169], [0.96577, 0.85877, 0.81314], [0.34931, 0.81527, 0.53786]]}, "additives_sites": "One ordered arrangement, the lowest that the learned potential PET-MAD found on relaxing candidates. It also gave the starting volume.", "run_times": ["search of arrangements with the learned potential PET-MAD (21 atoms): 81 s on 16 vCPUs (AMD EPYC).", "r²SCAN relaxation of the cell (21 atoms): 696 s on 16 vCPUs (Intel Xeon).", "r²SCAN relaxation of the cell (21 atoms): 1,029 s on 60 vCPUs (Intel Xeon).", "r²SCAN bands in the DFT code (21 atoms): 143 s on 60 vCPUs (Intel Xeon)."]}